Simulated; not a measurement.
{"formula": "AgHg2GaSe4", "space_group": "I-42m", "property": "Raman spectrum", "method": {"name": "harmonic modes at Γ, from force constants by displacements in r²SCAN+rVV10", "program": "The DFT code, with our own scripts for the modes and their symmetries", "known_error": "In our tests on 8 metals, half of 23 measured Raman lines were met within 2.1%, but three were 13 to 15% off."}, "notes": ["Only a few kinds of bond are examined in naming a mode's motion, so it may also stretch others.", "The lines' areas aren't calculated.", "The k-points can move a metal's low modes far: in our tests a denser mesh raised one by half in one metal, and made a large imaginary one real in another.", "Wavevectors q are in the reciprocal axes of the conventional cell.", "The values leave out spin–orbit coupling.", "The remaining notes are on the crystal's structure and ground state.", "r²SCAN+rVV10 puts Cu's and Ag's filled d levels too high, so such a compound's gap is typically 0.6 to 1.1 eV too narrow, and can close."], "caution": "Some of these results are doubtful; see the notes after them.", "values": {"lines_allowed_by_symmetry": 14, "strongest_line_cm-1": null, "strongest_line_percent_of_area": null, "strongest_line_efficiency_1e-9_per_cm_per_sr": null, "total_efficiency_1e-9_per_cm_per_sr": null, "lines": [{"frequency_cm-1": 12, "symmetry": "E", "kinetic_energy_and_motion": "Hg 39%, Ag 34%, Se 25%"}, {"frequency_cm-1": 22, "symmetry": "B1", "kinetic_energy_and_motion": "Hg 89%"}, {"frequency_cm-1": 43, "symmetry": "E", "kinetic_energy_and_motion": "Hg 69%, Se 18%"}, {"frequency_cm-1": 52, "symmetry": "B2", "kinetic_energy_and_motion": "Ag 68%, Se 15%"}, {"frequency_cm-1": 108, "symmetry": "E", "kinetic_energy_and_motion": "Ag 39%, Hg 26%, Se 24%"}, {"frequency_cm-1": 115, "symmetry": "B2", "kinetic_energy_and_motion": "Hg 51%, Se 35%"}, {"frequency_cm-1": 148, "symmetry": "B2", "kinetic_energy_and_motion": "Se 67%, Ag 19%"}, {"frequency_cm-1": 159, "symmetry": "A1", "kinetic_energy_and_motion": "Se 100%"}, {"frequency_cm-1": 160, "symmetry": "E", "kinetic_energy_and_motion": "Se 75%"}, {"frequency_cm-1": 165, "symmetry": "E", "kinetic_energy_and_motion": "Se 77%"}, {"frequency_cm-1": 189, "symmetry": "B1", "kinetic_energy_and_motion": "Se 89%"}, {"frequency_cm-1": 195, "symmetry": "A1", "kinetic_energy_and_motion": "Se 100%"}, {"frequency_cm-1": 230, "symmetry": "B2", "kinetic_energy_and_motion": "Ga 52%, Se 48%; stretches Ga–Se"}, {"frequency_cm-1": 239, "symmetry": "E", "kinetic_energy_and_motion": "Ga 54%, Se 46%; stretches Ga–Se"}], "optical_modes_by_where_symmetry_allows_them": {"Raman": "2A1 + 2B1", "Raman and infrared": "4B2 + 6E", "neither Raman nor infrared": "A2"}}, "structure": {"cell": {"a": 6.063, "c": 11.613}, "sites": [["Ag", "2a", 0, 0, 0], ["Hg", "4d", 0, 0.5, 0.25], ["Ga", "2b", 0, 0, 0.5], ["Se", "8i", 0.2346, 0.2346, 0.3849]], "relaxed_in": "r²SCAN+rVV10", "starting_structure": "a calculated one, made by putting other elements into a structure from the Materials Project or the Crystallography Open Database and relaxing it with the learned potential PET-OMat"}, "ground_state": {"method": "r²SCAN+rVV10", "program": "dft", "energy_above_hull_meV_per_atom": 14, "magnetic_order": "none"}, "notes_on_the_results": {"notes": ["In r²SCAN+rVV10 the crystal has no gap, so any laser would be in resonance.", "The lowest frequency is too near zero to tell whether the crystal would distort, since for such a vibration a real one under 20 cm⁻¹ can't be told from an imaginary one.", "Its harmonic spectrum, by frozen waves, leaves it unsettled whether any mode is imaginary. The lowest came out at 1i cm⁻¹ at the zone-boundary point q = (0, 0, 1)."]}, "run_times": {"this_property": ["r²SCAN+rVV10 finite-difference Γ-point phonons with their ground state (8 atoms, 432 k-points): 3.8 min on 16 vCPUs (AMD EPYC)."]}}